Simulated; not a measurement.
{"formula": "Ga3AlP4", "space_group": "I-42m", "property": "vacancy", "of": {"defect": "Al vacancy", "charge": 0}, "method": {"name": "r²SCAN supercell, relaxed in a fixed cell", "program": "dft", "known_error": "In 25 pure metals the vacancy's energy was 0.3 eV from the measured one on average and up to 1.1 eV off, and five vacancies other than O's in compounds with a gap were 0.2 to 1.1 eV too low; no alloy or metallic compound was checked, and of magnetic compounds only two oxides, whose O vacancies were 0.3 and 0.9 eV too high."}, "notes": ["It is in a supercell of 64 atoms that repeats every 10.9 Å.", "In the compound the chemical potential of Al is at most its element's, and wherever it is lower, the vacancy costs less by as much.", "Only the neutral defect was calculated, though in a crystal with a gap a charged one may cost less.", "The remaining notes are on the crystal's structure and ground state.", "The gap in r²SCAN is typically 20 to 30% too narrow, by our tests."], "values": {"formation_energy_with_its_atom_put_in_its_element_eV": 5.24, "the_same_with_no_atom_moved_eV": 5.28, "element_as": "fcc Al (space group Fm-3m)", "change_of_net_moment_muB": 3.0}, "structure": {"cell": {"a": 5.459, "c": 10.918}, "sites": [["Ga", "2a", 0, 0, 0], ["Ga", "4d", 0, 0.5, 0.25], ["Al", "2b", 0, 0, 0.5], ["P", "8i", 0.2503, 0.2503, 0.375]], "relaxed_in": "r²SCAN", "starting_structure": "a calculated one from the Alexandria database"}, "ground_state": {"method": "r²SCAN", "program": "dft", "energy_above_hull_meV_per_atom": 3, "magnetic_order": "none"}, "notes_on_the_results": {"notes": ["Relaxing moves the nearest atoms: 4 P by 0.05 Å inwards.", "The crystal's gap in r²SCAN is 1.89 eV, and the vacancy leaves 3.0 empty states in it, about 0.5 eV above the valence band (from 0.2 to 0.6 eV in this cell).", "A learned potential (PET-OMat) gave DFT its first guess, and found no other low minimum by pushing the atoms around this vacancy. Two further starting structures for DFT had a new bond between two of the vacancy's anions. Those gave no clearly lower form."]}, "run_times": {"this_property": ["The learned potential PET-OMat, relaxations of a supercell with a vacancy (63 atoms, 1 defect position): 25 s on 16 vCPUs (Intel Xeon).", "r²SCAN relaxation in a fixed cell, 7 runs (9 k-points): from 21 s (64 atoms, 4 steps) to 57 s (63 atoms, spin-polarised, 4 steps) on 16 vCPUs (AMD EPYC), summing to 4.8 min.", "r²SCAN single point, 14 runs (63 atoms, spin-polarised): from 26 s to 51 s (both of those: 9 k-points) on 16 vCPUs (AMD EPYC), summing to 9.1 min.", "r²SCAN single point, 2 runs (8 atoms): 5 s (72 k-points) and 5 s (128 k-points) on 4 vCPUs (Intel Xeon 6975P-C).", "Together these used 3.8 vCPU-hours.", "Its runs, timed or not, include those on the perfect crystal, but not any shared ones behind its element's energy."]}}